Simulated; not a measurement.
{"formula": "Sr3Bi9Ta7SiO36", "space_group": "P1", "property": "orbital make-up of the electronic states", "method": {"name": "r²SCAN, with Löwdin's projections of the states", "program": "our DFT code", "known_error": "In our tests on 61 crystals, our DFT code and VASP agreed within 0.05 eV on a centre and 1 point on a share nine times in ten, but another choice of orbitals often changes a share by 10 to 60% of itself, and typically moves a centre by 0.1 eV, or by 0.3 for an early metal's d and 0.7 for a metal's p."}, "notes": ["Our DFT code projects the states on free atoms' orbitals, made orthogonal by Löwdin's method, and our own script averages over energy, so counts and shares are approximate.", "A shell's centre is the mean energy of the middle 80% of its filled states, over all its element's atoms, and its marks are the means around their 10% and 90% points. Its count includes its share of the bonds, so a formally empty shell has one too.", "What a shell has below the lowest energy that is counted, as in the 2s bands of N, O and F, is left out, so its count can be short.", "Energies are from the valence-band top, and states are counted down to −12 eV, or −17 for Bi 6s. A shell may have gaps between its marks, so its centre is a mean and needn't be a level. Weight in a distant band can pull a mark far out, and the centre too.", "The shares of the highest filled and the lowest empty state are means over any states that are degenerate with them. Those within 0.3 eV can differ, since a flatter band nearby can outweigh that state.", "The rest of the states lies in shells that aren't named, such as most elements' outer s, or in no orbital, as between the atoms. Most metals' empty p shells aren't projected on, so their neighbours' counts and shares take in part of that weight.", "The empty d shell of Sr is projected on for the shares, and not for the counts.", "The d shell of Sr is wide enough to take in part of the neighbours' states, so its weight in the filled states can be too high.", "These states are calculated without spin–orbit coupling, which would split Bi 6p and Ta 5d."], "caution": "The crystal's structure or ground state is in some doubt; see the notes after the results.", "structure": {"cell": {"a": 5.481, "b": 5.503, "c": 25.089, "alpha": 90.29, "beta": 90.45, "gamma": 90.11}, "sites": [["Sr", "1a", -0.0037, -0.0085, -0.0019], ["Sr", "1a", 0.0118, 0.4918, 0.5055], ["Sr", "1a", 0.5123, -0.0073, 0.5056], ["Bi", "1a", 0.0452, 0.5647, 0.7095], ["Bi", "1a", 0.0345, 0.5692, 0.3066], ["Bi", "1a", 0.4637, 0.5352, 0.9903], ["Bi", "1a", 0.5052, 0.0478, 0.713], ["Bi", "1a", 0.4745, 0.0715, 0.307], ["Bi", "1a", 0.5229, 0.5527, 0.2057], ["Bi", "1a", 0.5555, 0.5663, 0.8109], ["Bi", "1a", 0.9765, 0.0515, 0.2055], ["Bi", "1a", 1.0065, 0.0939, 0.8139], ["Ta", "1a", 0.0082, 0.9839, 0.4208], ["Ta", "1a", 0.018, 0.9841, 0.5908], ["Ta", "1a", 0.5011, 1.0045, 0.9166], ["Ta", "1a", 0.5112, 0.4854, 0.5915], ["Ta", "1a", 0.5094, 0.4839, 0.4211], ["Ta", "1a", 0.503, 0.9847, 0.0863], ["Ta", "1a", 0.9935, 0.4804, 0.086], ["Si", "1a", 0.9896, 0.4918, 0.9216], ["O", "1a", 0.0462, 0.4813, 0.993], ["O", "1a", 0.0714, -0.0341, 0.6635], ["O", "1a", 0.075, 0.9641, 0.3456], ["O", "1a", 0.2235, 0.1968, 0.0804], ["O", "1a", 0.2343, 0.2252, 0.9195], ["O", "1a", 0.2309, 0.2494, 0.4343], ["O", "1a", 0.2558, 0.2382, 0.5736], ["O", "1a", 0.2403, 0.2783, 0.2534], ["O", "1a", 0.2618, 0.2825, 0.7602], ["O", "1a", 0.2536, 0.7009, 0.9199], ["O", "1a", 0.2661, 0.7774, 0.2534], ["O", "1a", 0.2865, 0.779, 0.7582], ["O", "1a", 0.2731, 0.7379, 0.5723], ["O", "1a", 0.2883, 0.7496, 0.4345], ["O", "1a", 0.2808, 0.6933, 0.0806], ["O", "1a", 0.4388, 0.463, 0.3457], ["O", "1a", 0.4617, 0.4877, 0.6638], ["O", "1a", 0.466, 0.9419, -0.0007], ["O", "1a", 0.5536, 0.469, 0.5019], ["O", "1a", 0.5517, 0.9817, 0.8438], ["O", "1a", 0.5536, 0.9759, 0.159], ["O", "1a", 0.7186, 0.1825, 0.4172], ["O", "1a", 0.7338, 0.2404, 0.0674], ["O", "1a", 0.7534, 0.2195, 0.5877], ["O", "1a", 0.7502, 0.2431, 0.9318], ["O", "1a", 0.7381, 0.2779, 0.2534], ["O", "1a", 0.7643, 0.2854, 0.7596], ["O", "1a", 0.761, 0.7174, 0.9303], ["O", "1a", 0.7813, 0.7825, 0.7578], ["O", "1a", 0.7691, 0.7766, 0.2534], ["O", "1a", 0.774, 0.7446, 0.0698], ["O", "1a", 0.7764, 0.7191, 0.5859], ["O", "1a", 0.7999, 0.6827, 0.4177], ["O", "1a", 0.9523, 0.4727, 0.1582], ["O", "1a", 0.9575, 0.4639, 0.8542], ["O", "1a", 0.9706, 0.9736, 0.5022]], "relaxed_in": "r²SCAN", "starting_structure": "a calculated one from the Materials Project"}, "values": {"filled_shells": {"Bi 6s": {"electrons_per_atom": 1.8, "centre_eV": -8.11, "lower_mark_eV": -9.8, "upper_mark_eV": -1.1}, "Bi 6p": {"electrons_per_atom": 1.3, "centre_eV": -3.42, "lower_mark_eV": -5.0, "upper_mark_eV": -1.1}, "Ta 5d": {"electrons_per_atom": 2.4, "centre_eV": -4.02, "lower_mark_eV": -5.6, "upper_mark_eV": -2.1}, "Si 3p": {"electrons_per_atom": 0.9, "centre_eV": -4.94, "lower_mark_eV": -6.0, "upper_mark_eV": -2.7}, "O 2p": {"electrons_per_atom": 5.0, "centre_eV": -2.56, "lower_mark_eV": -5.1, "upper_mark_eV": -0.8}}, "shares_within_0.3_eV_of_the_valence_band_top_percent": {"O 2p": 85, "Bi 6s": 8, "Bi 6p": 4, "Ta 5d": 1, "the rest": 2}, "shares_within_0.3_eV_of_the_conduction_band_bottom_percent": {"Ta 5d": 93, "O 2p": 4, "Sr 4d": 1, "Bi 6p": 1, "the rest": 1}, "shares_of_the_highest_filled_state_percent": {"O 2p": 80, "Bi 6s": 13, "Bi 6p": 6, "the rest": 2}, "shares_of_the_lowest_empty_state_percent": {"Ta 5d": 96, "Sr 4d": 1, "O 2p": 1, "Bi 6p": 1, "the rest": 1}}, "ground_state": {"method": "r²SCAN", "program": "our DFT code", "energy_above_hull_meV_per_atom": 32, "magnetic_order": "none"}, "notes_on_the_results": {"notes": ["The remaining notes are on the crystal's structure and ground state.", "Learned potentials relaxed some other structures of this formula and put them higher, and DFT didn't calculate them, so one may still be lower.", "Without spin–orbit coupling, a wide gap in r²SCAN of an oxide of Bi is typically within about 10% of the measured edge of absorption."]}, "run_times": {"this_property": ["Our DFT code, r²SCAN single point with density of states, 2 runs (56 atoms, 75 k-points, 300-point k-mesh for the density of states): 17 to 23 min each on 16 vCPUs.", "Of these, the runs added for the analysis of the shells (methods run: r²SCAN) used 4.4 vCPU-hours.", "Of these, the runs added for the analysis of the band edges (methods run: r²SCAN) used 6.2 vCPU-hours.", "A calculation may also rest on runs that weren't added for it."]}}